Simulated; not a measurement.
{"formula": "Y4Ga5Si2", "space_group": "P2/m", "property": "electric field gradients and quadrupole couplings", "method": {"name": "r²SCAN", "program": "dft", "known_error": "In our tests on 74 crystals, 83 quadrupole couplings of various elements lay typically 10% from the measured ones, and within 25% four times in five, though small ones can be far off."}, "notes": ["The gradients are for atoms at rest. Vzz is the tensor's principal value of largest size. A coupling is the size of eQVzz/h, for the isotope's tabulated quadrupole moment Q (Stone, IAEA, INDC(NDS)-0833, 2021). A site's number counts its element's sites in the structure's order."], "caution": "Some of these results are doubtful; see the notes after them.", "values": {"sites": {"Y1": {"Vzz_1e21_V_per_m2": -1.9, "asymmetry": 0.86}, "Y2": {"Vzz_1e21_V_per_m2": -1.97, "asymmetry": 0.06}, "Ga1": {"Vzz_1e21_V_per_m2": 8.08, "asymmetry": 0.13, "Vzz_axis": "at 40° to its shortest bond (to Ga)", "isotope": "69Ga", "quadrupole_coupling_size_MHz": 33.4, "highest_NQR_line_MHz": 16.7}, "Ga2": {"Vzz_1e21_V_per_m2": 5.21, "asymmetry": 0.92, "Vzz_axis": "at 58° to its shortest bond (to Si)", "isotope": "69Ga", "quadrupole_coupling_size_MHz": 21.6, "highest_NQR_line_MHz": 12.2}, "Ga3": {"Vzz_1e21_V_per_m2": -4.81, "asymmetry": 0.8, "Vzz_axis": "along b", "isotope": "69Ga", "quadrupole_coupling_size_MHz": 19.9, "highest_NQR_line_MHz": 10.9}, "Si": {"Vzz_1e21_V_per_m2": -1.84, "asymmetry": 0.41}}}, "structure": {"cell": {"a": 6.894, "b": 4.251, "c": 7.885, "beta": 89.66}, "sites": [["Y", "2m", 0.2538, 0, 0.6127], ["Y", "2m", 0.2791, 0, 0.1368], ["Ga", "1b", 0, 0.5, 0], ["Ga", "2n", 0.0614, 0.5, 0.3453], ["Ga", "2n", 0.3735, 0.5, 0.8808], ["Si", "2n", 0.419, 0.5, 0.3715]], "relaxed_in": "r²SCAN", "starting_structure": "a calculated one from the Alexandria database"}, "ground_state": {"method": "r²SCAN", "program": "dft", "energy_above_hull_meV_per_atom": 76, "magnetic_order": "none"}, "notes_on_the_results": {"notes": ["By Löwdin's projections, Ga1's p orbital along the axis of Vzz holds 0.59 electrons, and the two across it 0.80 each on average; Ga2's p orbital along the axis of Vzz holds 0.68 electrons, and the two across it 0.82 each on average; Ga3's p orbital along the axis of Vzz holds 0.93 electrons, and the two across it 0.72 each on average. These counts move charge from anions to cations, so they compare only between sites with like neighbours, and to about 0.03 electron. In our tests such counts followed large changes of a gradient, but not always those of about 10%.", "At Y1, Y2 and Si, a coarser mesh of k-points may change the gradient by up to a quarter, or by 0.04 × 10²¹ V/m² where it is small.", "Where the asymmetry is near 1, Vzz's sign and axis say little."]}, "run_times": {"this_property": ["r²SCAN single point with electric field gradients, 2 runs (11 atoms): 12 s (400 k-points) and 21 s (792 k-points) on 16 vCPUs (AMD EPYC).", "r²SCAN single point (11 atoms, 400 k-points): 23 s on 16 vCPUs (Intel Xeon).", "Together these used 15 vCPU-minutes."]}}